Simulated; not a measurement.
{"formula": "Y10Ta4O25", "space_group": "Pm", "property": "refractive index and optical absorption", "method": {"name": "r²SCAN by independent particles, moved to HSE06's gap, without excitons, local fields, phonons or spin–orbit coupling", "program": "dft", "known_error": "In our tests on 54 crystals with direct gaps over 1.2 eV, it missed the refractive index measured below the gap by 3% on average, while Abbe numbers were about a quarter too high, and absorption near the edge was often only half the measured."}, "notes": ["The onsets share the error of HSE06's gap. In our tests on 35 oxides of early transition metals to which it gave over 4 eV, HSE06's gap was always wider than the measured one, mostly an edge of absorption, by 1.0 eV on average.", "The remaining notes are on the crystal's structure and ground state.", "In a wide-gap oxide of Ti, V, Nb, Ta, Mo or W, the gap in r²SCAN is typically 0 to 15% below the measured edge of absorption, by our tests."], "caution": "The crystal's structure or ground state is in some doubt; see the notes after the results.", "values": {"refractive_index_at_long_wavelengths": 2.01, "electronic_permittivity": 4.04, "refractive_index_at_589_nm": 2.05, "refractive_index_at_589_nm_by_polarisation": {"at 34° from a": 2.04, "along b": 2.05, "at 37° from c": 2.06}, "birefringence_at_long_wavelengths": 0.025, "birefringence_at_589_nm": 0.027, "abbe_number": 39, "onset_of_direct_absorption_at_1_per_μm_eV": 5.2, "onset_above_band_gap_eV": 0.27, "onset_of_direct_absorption_at_10_per_μm_eV": 5.73, "direct_absorption_at_589_nm_per_μm": 0, "efficiency_of_an_ideal_solar_cell_0.5_μm_thick_by_direct_absorption_percent": 0.0}, "structure": {"cell": {"a": 6.449, "b": 3.715, "c": 42.509, "beta": 92.95}, "sites": [["Y", "1a", 0, 0, 0], ["Y", "1a", 0.0293, 0, 0.2076], ["Y", "1a", 0.121, 0, 0.4256], ["Y", "1a", 0.1891, 0, 0.639], ["Y", "1a", 0.2788, 0, 0.8571], ["Y", "1a", 0.3323, 0, 0.0739], ["Y", "1a", 0.4021, 0, 0.2821], ["Y", "1a", 0.4703, 0, 0.4952], ["Y", "1a", 0.5586, 0, 0.7133], ["Y", "1a", 0.6244, 0, 0.9273], ["Y", "1a", 0.751, 0, 0.3513], ["Y", "1a", 0.8397, 0, 0.5694], ["Y", "1a", 0.9075, 0, 0.7829], ["Y", "1b", 0.1082, 0.5, 0.93], ["Y", "1b", 0.2348, 0.5, 0.3557], ["Y", "1b", 0.3909, 0.5, 0.787], ["Y", "1b", 0.5138, 0.5, 0.2124], ["Y", "1b", 0.6734, 0.5, 0.6433], ["Y", "1b", 0.829, 0.5, 0.0707], ["Y", "1b", 0.9546, 0.5, 0.4994], ["Ta", "1a", 0.6765, 0, 0.1428], ["Ta", "1b", 0.0351, 0.5, 0.7141], ["Ta", "1b", 0.1586, 0.5, 0.1393], ["Ta", "1b", 0.3163, 0.5, 0.5703], ["Ta", "1b", 0.4723, 0.5, 0.0025], ["Ta", "1b", 0.598, 0.5, 0.4265], ["Ta", "1b", 0.7543, 0.5, 0.858], ["Ta", "1b", 0.8813, 0.5, 0.2823], ["O", "1a", -0.0067, 0, 0.0528], ["O", "1a", -0.0261, 0, 0.1559], ["O", "1a", 0.0661, 0, 0.3739], ["O", "1a", 0.1329, 0, 0.4786], ["O", "1a", 0.2237, 0, 0.8053], ["O", "1a", 0.2437, 0, 0.5784], ["O", "1a", 0.2894, 0, 0.91], ["O", "1a", 0.3096, 0, 0.1343], ["O", "1a", 0.3373, 0, 0.2314], ["O", "1a", 0.3971, 0, 0.0099], ["O", "1a", 0.4128, 0, 0.3352], ["O", "1a", 0.5053, 0, 0.6615], ["O", "1a", 0.525, 0, 0.4345], ["O", "1a", 0.57, 0, 0.7663], ["O", "1a", 0.6521, 0, 0.0969], ["O", "1a", 0.6813, 0, 0.8658], ["O", "1a", 0.6705, 0, 0.1919], ["O", "1a", 0.7866, 0, 0.5176], ["O", "1a", 0.8118, 0, 0.2901], ["O", "1a", 0.8514, 0, 0.6224], ["O", "1a", 0.9434, 0, 0.9485], ["O", "1a", 0.9626, 0, 0.7222], ["O", "1b", 0.0086, 0.5, 0.5557], ["O", "1b", 0.0436, 0.5, 0.7623], ["O", "1b", 0.0531, 0.5, 0.8654], ["O", "1b", 0.0708, 0.5, 0.669], ["O", "1b", 0.1662, 0.5, 0.9865], ["O", "1b", 0.1972, 0.5, 0.0938], ["O", "1b", 0.1784, 0.5, 0.2894], ["O", "1b", 0.1988, 0.5, 0.1858], ["O", "1b", 0.29, 0.5, 0.4117], ["O", "1b", 0.3252, 0.5, 0.6186], ["O", "1b", 0.3337, 0.5, 0.7209], ["O", "1b", 0.3517, 0.5, 0.5251], ["O", "1b", 0.4464, 0.5, 0.8431], ["O", "1b", 0.486, 0.5, 0.0506], ["O", "1b", 0.5129, 0.5, 0.9572], ["O", "1b", 0.5538, 0.5, 0.1505], ["O", "1b", 0.5732, 0.5, 0.2685], ["O", "1b", 0.6059, 0.5, 0.4747], ["O", "1b", 0.6148, 0.5, 0.5769], ["O", "1b", 0.6348, 0.5, 0.3814], ["O", "1b", 0.7274, 0.5, 0.6995], ["O", "1b", 0.759, 0.5, 0.9061], ["O", "1b", 0.7726, 0.5, 0.0088], ["O", "1b", 0.7925, 0.5, 0.813], ["O", "1b", 0.8742, 0.5, 0.124], ["O", "1b", 0.8854, 0.5, 0.3305], ["O", "1b", 0.8965, 0.5, 0.4333], ["O", "1b", 0.9136, 0.5, 0.2364]], "relaxed_in": "r²SCAN", "starting_structure": "a calculated one from the Materials Project"}, "ground_state": {"method": "r²SCAN", "program": "dft", "energy_above_hull_meV_per_atom": 47, "magnetic_order": "none"}, "notes_on_the_results": {"notes": ["Every transition is moved up by 1.07 eV, which makes the least direct gap 5.03 eV, as in HSE06. The band gap in HSE06 is 4.93 eV, and without phonons nothing is absorbed between the two.", "The transition across r²SCAN's least direct gap, at Γ, is forbidden or nearly so: its Kane energy 2|p|²/m is under 0.01 eV. The first transition at that point whose mean Kane energy is 1 eV or more lies 0.61 eV higher.", "Some polarisation reaches 1 per μm at 5.17 eV, and at 5.40 eV all of them do, a spread of 0.23 eV. The first polarisation lies at 34° from a and the last at 13° from c, 72° apart.", "Up to 12 eV, the mean ε₂, smoothed by 0.1 eV, has peaks of 5.4 at 9.5 eV, 5.5 at 10.4 eV and 5.5 at 11.3 eV.", "The remaining notes are on the crystal's structure and ground state.", "The crystal's relaxation moved far from the starting structure."]}, "run_times": {"this_property": ["HSE06 single point with band energies (78 atoms, 15 k-points, bands at 3 k-points): 3.9 min on 32 vCPUs (Intel Xeon).", "r²SCAN single point with independent-particle optics (78 atoms, 32 k-points, 674 bands, k·p interpolation between the k-points): 6.1 min on 16 vCPUs (AMD EPYC).", "r²SCAN single point with independent-particle optics (78 atoms, 32 k-points, 1 k-point for the optics, 269 empty bands): 3.2 min on 16 vCPUs (AMD EPYC).", "Together these used 4.5 vCPU-hours."]}}